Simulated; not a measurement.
{"formula": "Mg3Au4In7", "space_group": "C2/m", "property": "optical response and colour of a metal", "method": {"name": "r²SCAN", "program": "dft", "known_error": "In our tests on 21 metals, its reflectance near 633 nm missed the measured one by 4 percentage points in the median, but by 19 to 28 in copper, TiN and AuAl₂, and in an earlier test by 38 in VN."}, "notes": ["The spectrum is that of independent particles, without local fields or spin–orbit coupling. The free electrons' damping isn't calculated, but taken as 0.1 eV. The transitions between bands are smeared by 0.1 eV, and their lifetimes, which would smooth peaks and dips, are left out.", "A reflectance is a flat surface's at normal incidence, and the colour is that of its mirror reflection in daylight. They and ε are means over polarisations. The film is free-standing and has that mean ε, and the sunlight is AM1.5G. The sphere is far smaller than the wavelength, and a value for a range is a mean over photon energy.", "r²SCAN puts the filled d bands of Au too high, so any transitions from them begin too low, in a true metal by some tenths of an eV.", "The lowest plasmon is taken as the first energy at which ε₁ rises through zero with an ε₂ under 2, or under 5 if that zero is sharp. The strongest peak of energy loss can lie far higher. Over 8 eV ε₁ often grazes zero, so the plasmon can be many eV wide, and another zero could have counted. Its energy hasn't been tested against measurement."], "caution": "The crystal's structure or ground state is in some doubt; see the notes after the results.", "values": {"unscreened_plasma_energy_of_free_electrons_eV": 5.92, "least_unscreened_plasma_energy_over_polarisations_eV": 5.39, "polarisation_of_plasmon_and_onset": "in the direction in which the crystal conducts best", "lowest_plasmon_eV": 11.14, "interband_onset_eV": null, "reflectance_percent": {"450 nm": 80, "550 nm": 80, "633 nm": 80, "650 nm": 80}, "permittivity_at_633_nm": {"ε1": -27, "ε2": 23}, "interband_ε2": {"0.5 eV": 151, "0.75 eV": 89, "1 eV": 59, "1.25 eV": 47, "1.5 eV": 39, "2 eV": 22, "3 eV": 7.2, "5 eV": 2.3}, "plasmonic_quality_−ε1/ε2_at_633_nm": 1.2, "colour_CIELAB": {"L*": 92, "a*": 0, "b*": 0, "C*": 0}, "sunlight_absorbed_by_an_opaque_piece_percent": 19, "daylight_through_a_10_nm_film_percent": 16, "width_of_hyperbolic_range_eV": 0.0, "absorption_of_a_small_sphere_in_water_um2_per_um3": {"400 to 700 nm": 8.1, "700 to 1350 nm": 2.0}, "mean_interband_ε2_from_800_to_2500_nm": 70}, "structure": {"cell": {"a": 18.394, "b": 3.297, "c": 11.507, "beta": 116.86}, "sites": [["Mg", "2a", 0, 0, 0], ["Mg", "4i", 0.2642, 0, 0.2946], ["Au", "4i", 0.1608, 0, 0.8126], ["Au", "4i", 0.3893, 0, 0.7959], ["In", "2c", 0, 0, 0.5], ["In", "4i", 0.1587, 0, 0.4426], ["In", "4i", 0.3286, 0, 0.9753], ["In", "4i", 0.5197, 0, 0.74]], "relaxed_in": "r²SCAN", "starting_structure": "a guess, made by putting other elements into a known structure and scaling its cell"}, "ground_state": {"method": "r²SCAN", "program": "dft", "energy_above_hull_meV_per_atom": 127, "magnetic_order": "none"}, "notes_on_the_results": {"notes": ["The free electrons' plasma energy is 5.92 eV (6.3 nearly perpendicular to the bc plane, 6.1 along b and 5.4 at 9° from c). The plasmon is given for light polarised in the direction in which the crystal conducts best. With the transitions between bands, the lowest plasmon lies at 11.14 eV, where that polarisation's ε₁ rises through zero and ε₂, with the free electrons' part, is 0.83.", "For light polarised in the direction in which the crystal conducts best, the ε₂ of the transitions between bands is already over 1 at 0.3 eV, the lowest energy that is looked at, so no onset is given. A clear window, in which it stays under 1 just above the plasmon, is looked for only where the plasmon lies under 5 eV.", "The absorption of a small sphere of it in water has no strong, clear peak between 0.5 and 5 eV, but rises to 232 μm² per μm³ by 5 eV. The sphere's plasmon needs ε₁ near −3.5 and a small ε₂.", "The remaining notes are on the crystal's structure and ground state.", "The crystal's relaxation moved far from the starting structure."]}, "run_times": {"this_property": ["r²SCAN single point with independent-particle optics (14 atoms, 216 k-points, 108-point k-mesh for the optics, 189 bands, k·p interpolation between the k-points): 46 s on 16 vCPUs (AMD EPYC)."]}}